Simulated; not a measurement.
{"formula": "Sr2CuZrS5", "space_group": "Cmc2_1", "property": "plasma frequency and Fermi velocity", "method": {"name": "r²SCAN", "program": "The DFT code and BoltzTraP2 26.3.1", "known_error": "In our tests on 28 metals, its plasma frequencies missed the measured ones by 13% in the median and were mostly too high, most of all in the magnets Fe and FeSn, at 1.7 and 2.6 times the measured."}, "notes": ["BoltzTraP2 interpolated the bands from 273 irreducible k-points. The sums over the Fermi surface are at 300 K, without spin–orbit coupling. The plasma frequency is Drude's, unscreened. All electrons are taken to have one mean free path λ, which isn't calculated. Correlations that make electrons heavier are left out."], "values": {"plasma_frequency_eV": 1.71, "rms_fermi_velocity_1e5_m_per_s": 2.63, "resistivity_times_mean_free_path_1e-16_ohm_m2": 46.5, "lowest_plasma_frequency_eV": 0.38, "highest_plasma_frequency_eV": 2.51, "resistivity_times_mean_free_path_along_best_axis_1e-16_ohm_m2": 22.9, "resistivity_times_mean_free_path_along_worst_axis_1e-16_ohm_m2": 873}, "structure": {"cell": {"a": 3.849, "b": 17.253, "c": 12.12}, "sites": [["Sr", "4a", 0, 0.1155, 0], ["Sr", "4a", 0, 0.1232, 0.3617], ["Cu", "4a", 0, 0.4413, 0.2513], ["Zr", "4a", 0, 0.1999, 0.6707], ["S", "4a", 0, 0.0474, 0.657], ["S", "4a", 0, 0.296, 0.0273], ["S", "4a", 0, 0.3058, 0.3165], ["S", "4a", 0, 0.3457, 0.6783], ["S", "4a", 0, 0.5002, 0.4146]], "relaxed_in": "r²SCAN", "starting_structure": "a calculated one from the Alexandria database"}, "ground_state": {"method": "r²SCAN", "program": "dft", "energy_above_hull_meV_per_atom": 44, "magnetic_order": "none"}, "notes_on_the_results": {"notes": ["The plasma frequency is 2.51 eV along a, 1.53 along c and 0.38 along b, with a root mean square of 1.71. On their own k-mesh, these sums have 0.36 states per eV and atom at the Fermi level.", "The resistivity times λ is 22.9 × 10⁻¹⁶ Ω m² along a, 50.9 along c and 873 along b, with a harmonic mean of 46.5."]}, "run_times": {"this_property": ["r²SCAN single point with band energies, 5 runs (18 atoms, 120 k-points): from 26 s (bands at 48 k-points) to 63 s (bands at 320 k-points) on 16 vCPUs (AMD EPYC), summing to 3.9 min.", "BoltzTraP2, band interpolation and Boltzmann transport, 3 runs (18 atoms, 6 bands): from 3 s (273 irreducible k-points) to 4 s (133 irreducible k-points) on 4 vCPUs (Intel Xeon), summing to 11 s.", "Together these used 62 vCPU-minutes."]}}